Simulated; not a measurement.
{"material": "amorphous Lu₀.₆Si₀.₄O₁.₇ on 4H-SiC", "family": "amorphous insulators on GaN and silicon carbide", "design": {"channel": "4H-SiC", "host": "Lu", "guest": "Si", "share": 0.4, "nitrogen": 0}, "what": "one periodic stack of amorphous Lu₀.₆Si₀.₄O₁.₇ and 4H-SiC(0001), with two interfaces", "formula": "Lu22C120H24O75Si135", "method": "Quenched from the melt with the learned potential PET-MAD, and partly relaxed in r²SCAN with the channel's inner planes held. The barriers use this stack's line-up, HSE06 edges for the channel, and dielectric-dependent PBE0 edges for the vibrating glass. The channel is two mirrored halves, whose backs are capped with hydrogen and face each other across a gap.", "check_against_measurements": {"summary": "Barriers for holes were compared with 18 photoemission values from three groups, mostly of simple oxides on GaN. A change of insulator within one group's values was 0.63 eV off, against 1.03 eV for predicting no change, but among the metal oxides alone it was hardly better than predicting no change. Barriers for electrons failed the same check (1.6 eV off, no better than no change), and oxynitrides, the interface's own dipole and the other properties are unchecked.", "properties": {"barrier for holes": {"bar": "missed, with an error in a change of 0.63 eV, where 0.5 was allowed and predicting no change gives 1.03", "least_change_taken_as_resolved": "0.65 eV"}}, "failed": {"barrier for electrons": "an error in a change of 1.63 eV, against a bar of 0.50 and 1.60 for predicting no change"}}, "known_limit": "Against 12 measured cases on GaN and SiC, ten of this method's conduction edges were within about 0.8 eV, as often high as low. MgO's was about 3 eV too low, and that of an oxide of Al and Ti 1.5 eV too high. So a change in the barrier for electrons between insulators was no better than predicting none.", "caveats": ["By our own rule, a cell is partly crystallised if its cations' strongest Bragg peak is over half a perfect crystal's. Glassy ones have 0.15 to 0.4 of it, and some lie between.", "The hybrid's gaps of these glasses can miss those of real films by about 2 eV either way. Silica's is 9.9 eV against a measured 8.9 (Afanas'ev and Stesmans, 2000), and MgO's barriers on GaN are 2.3 eV for holes and 0.1 for electrons, against a measured 1.2 and 2.8 (Supardan and colleagues, 2019)."], "quench_ps": 13.8, "partly_crystallised": false, "strongest_bragg_peak_of_the_cations": 0.405, "barriers_ev": {"electrons": 1.482, "holes": 2.178}, "r2scan_gap_at_one_k_point_ev": 2.135, "largest_force_left_ev_angstrom": 0.241, "structure_from_learned_potential": {"lattice_angstrom": [[9.228, 5.328, 0.0], [-9.228, 5.328, 0.0], [0.0, 0.0, 45.487]], "sites_fractional": [["Si", 0.9916, 0.4937, 0.6028], ["Si", 0.1663, 0.8329, 0.6036], ["Si", 0.9945, 0.9956, 0.6031], ["Si", 0.1652, 0.332, 0.6034], ["Si", 0.3267, 0.6661, 0.6034], ["Si", 0.3271, 0.1623, 0.6041], ["Si", 0.4969, 0.4994, 0.6003], ["Si", 0.6605, 0.8332, 0.6029], ["Si", 0.5008, 0.0058, 0.6027], ["Si", 0.6631, 0.3354, 0.6007], ["Si", 0.8291, 0.6647, 0.6022], ["Si", 0.8363, 0.1649, 0.6023], ["C", 0.1609, 0.6637, 0.5893], ["C", 0.3311, 0.9998, 0.589], ["C", 0.1633, 0.1649, 0.5892], ["C", 0.331, 0.5011, 0.5892], ["C", 0.4946, 0.8337, 0.5895], ["C", 0.4942, 0.3303, 0.5886], ["C", 0.6641, 0.6676, 0.5885], ["C", 0.8287, 0.9957, 0.5885], ["C", 0.6687, 0.1703, 0.5888], ["C", 0.8294, 0.4996, 0.588], ["C", 0.9977, 0.8299, 0.5896], ["C", 0.0006, 0.3329, 0.5887], ["Si", 0.1657, 0.6663, 0.5476], ["Si", 0.3326, 0.9999, 0.5474], ["Si", 0.166, 0.1663, 0.5476], ["Si", 0.3325, 0.5002, 0.5472], ["Si", 0.4988, 0.8334, 0.5475], ["Si", 0.4984, 0.3321, 0.5468], ["Si", 0.6666, 0.6674, 0.5469], ["Si", 0.8325, 0.9991, 0.5472], ["Si", 0.6672, 0.1675, 0.5471], ["Si", 0.833, 0.5, 0.5467], ["Si", 0.9998, 0.8326, 0.5475], ["Si", 0.0005, 0.3332, 0.5473], ["C", 0.1667, 0.5, 0.5334], ["C", 0.3333, 0.8333, 0.5334], ["C", 0.1667, 1.0, 0.5334], ["C", 0.3333, 0.3333, 0.5334], ["C", 0.5, 0.6667, 0.5334], ["C", 0.5, 0.1667, 0.5334], ["C", 0.6667, 0.5, 0.5334], ["C", 0.8333, 0.8333, 0.5334], ["C", 0.6667, 1.0, 0.5334], ["C", 0.8333, 0.3333, 0.5334], ["C", 0.0, 0.6667, 0.5334], ["C", 0.0, 0.1667, 0.5334], ["Si", 0.1667, 0.5, 0.4918], ["Si", 0.3333, 0.8333, 0.4918], ["Si", 0.1667, 1.0, 0.4918], ["Si", 0.3333, 0.3333, 0.4918], ["Si", 0.5, 0.6667, 0.4918], ["Si", 0.5, 0.1667, 0.4918], ["Si", 0.6667, 0.5, 0.4918], ["Si", 0.8333, 0.8333, 0.4918], ["Si", 0.6667, 1.0, 0.4918], ["Si", 0.8333, 0.3333, 0.4918], ["Si", 0.0, 0.6667, 0.4918], ["Si", 0.0, 0.1667, 0.4918], ["C", 0.1667, 0.6667, 0.4779], ["C", 0.3333, 0.0, 0.4779], ["C", 0.1667, 0.1667, 0.4779], ["C", 0.3333, 0.5, 0.4779], ["C", 0.5, 0.8333, 0.4779], ["C", 0.5, 0.3333, 0.4779], ["C", 0.6667, 0.6667, 0.4779], ["C", 0.8333, 0.0, 0.4779], ["C", 0.6667, 0.1667, 0.4779], ["C", 0.8333, 0.5, 0.4779], ["C", 0.0, 0.8333, 0.4779], ["C", 0.0, 0.3333, 0.4779], ["Si", 0.1667, 0.6667, 0.4364], ["Si", 0.3333, 0.0, 0.4364], ["Si", 0.1667, 0.1667, 0.4364], ["Si", 0.3333, 0.5, 0.4364], ["Si", 0.5, 0.8333, 0.4364], ["Si", 0.5, 0.3333, 0.4364], ["Si", 0.6667, 0.6667, 0.4364], ["Si", 0.8333, 0.0, 0.4364], ["Si", 0.6667, 0.1667, 0.4364], ["Si", 0.8333, 0.5, 0.4364], ["Si", 0.0, 0.8333, 0.4364], ["Si", 0.0, 0.3333, 0.4364], ["C", 1.0, 0.5, 0.4227], ["C", 0.1667, 0.8333, 0.4227], ["C", 0.0, 0.0, 0.4227], ["C", 0.1667, 0.3333, 0.4227], ["C", 0.3333, 0.6667, 0.4227], ["C", 0.3333, 0.1667, 0.4227], ["C", 0.5, 0.5, 0.4227], ["C", 0.6667, 0.8333, 0.4227], ["C", 0.5, 1.0, 0.4227], ["C", 0.6667, 0.3333, 0.4227], ["C", 0.8333, 0.6667, 0.4227], ["C", 0.8333, 0.1667, 0.4227], ["Si", 1.0, 0.5, 0.381], ["Si", 0.1667, 0.8333, 0.381], ["Si", 0.0, 0.0, 0.381], ["Si", 0.1667, 0.3333, 0.381], ["Si", 0.3333, 0.6667, 0.381], ["Si", 0.3333, 0.1667, 0.381], ["Si", 0.5, 0.5, 0.381], ["Si", 0.6667, 0.8333, 0.381], ["Si", 0.5, 1.0, 0.381], ["Si", 0.6667, 0.3333, 0.381], ["Si", 0.8333, 0.6667, 0.381], ["Si", 0.8333, 0.1667, 0.381], ["C", 0.1667, 0.6667, 0.3672], ["C", 0.3333, 0.0, 0.3672], ["C", 0.1667, 0.1667, 0.3672], ["C", 0.3333, 0.5, 0.3672], ["C", 0.5, 0.8333, 0.3672], ["C", 0.5, 0.3333, 0.3672], ["C", 0.6667, 0.6667, 0.3672], ["C", 0.8333, 0.0, 0.3672], ["C", 0.6667, 0.1667, 0.3672], ["C", 0.8333, 0.5, 0.3672], ["C", 0.0, 0.8333, 0.3672], ["C", 0.0, 0.3333, 0.3672], ["H", 0.1667, 0.6667, 0.3437], ["H", 0.3333, 0.0, 0.3437], ["H", 0.1667, 0.1667, 0.3437], ["H", 0.3333, 0.5, 0.3437], ["H", 0.5, 0.8333, 0.3437], ["H", 0.5, 0.3333, 0.3437], ["H", 0.6667, 0.6667, 0.3437], ["H", 0.8333, 0.0, 0.3437], ["H", 0.6667, 0.1667, 0.3437], ["H", 0.8333, 0.5, 0.3437], ["H", 0.0, 0.8333, 0.3437], ["H", 0.0, 0.3333, 0.3437], ["Si", 0.0013, 0.5031, 0.0031], ["Si", 0.1697, 0.8344, 0.0028], ["Si", 0.0085, 0.0045, 0.9998], ["Si", 0.1685, 0.3366, 0.9998], ["Si", 0.3331, 0.6693, 0.0017], ["Si", 0.3381, 0.1741, 0.0006], ["Si", 0.4997, 0.5037, 0.0013], ["Si", 0.6601, 0.8324, 0.0], ["Si", 0.5024, 0.0051, 0.9978], ["Si", 0.671, 0.3384, 0.9994], ["Si", 0.8364, 0.6782, 0.9986], ["Si", 0.839, 0.1744, 0.9982], ["C", 0.1683, 0.6688, 0.0158], ["C", 0.3357, 0.0041, 0.0133], ["C", 0.1697, 0.1708, 0.014], ["C", 0.3336, 0.5035, 0.0144], ["C", 0.4979, 0.8373, 0.0141], ["C", 0.5039, 0.3383, 0.0142], ["C", 0.6681, 0.6704, 0.0137], ["C", 0.8353, 0.0021, 0.0114], ["C", 0.6699, 0.1699, 0.0127], ["C", 0.8353, 0.508, 0.0131], ["C", 0.0035, 0.8367, 0.0142], ["C", 0.0012, 0.3357, 0.0143], ["Si", 0.1672, 0.667, 0.0566], ["Si", 0.3343, 0.001, 0.0553], ["Si", 0.167, 0.1673, 0.0554], ["Si", 0.3333, 0.5005, 0.0557], ["Si", 0.4997, 0.8343, 0.0555], ["Si", 0.5007, 0.334, 0.0555], ["Si", 0.6672, 0.6673, 0.0553], ["Si", 0.8336, 0.0006, 0.0545], ["Si", 0.6672, 0.1669, 0.0546], ["Si", 0.833, 0.5015, 0.0552], ["Si", 0.0002, 0.8337, 0.0557], ["Si", 0.9997, 0.333, 0.0556], ["C", 0.1667, 0.5, 0.0691], ["C", 0.3333, 0.8333, 0.0691], ["C", 0.1667, 1.0, 0.0691], ["C", 0.3333, 0.3333, 0.0691], ["C", 0.5, 0.6667, 0.0691], ["C", 0.5, 0.1667, 0.0691], ["C", 0.6667, 0.5, 0.0691], ["C", 0.8333, 0.8333, 0.0691], ["C", 0.6667, 1.0, 0.0691], ["C", 0.8333, 0.3333, 0.0691], ["C", 0.0, 0.6667, 0.0691], ["C", 0.0, 0.1667, 0.0691], ["Si", 0.1667, 0.5, 0.1107], ["Si", 0.3333, 0.8333, 0.1107], ["Si", 0.1667, 1.0, 0.1107], ["Si", 0.3333, 0.3333, 0.1107], ["Si", 0.5, 0.6667, 0.1107], ["Si", 0.5, 0.1667, 0.1107], ["Si", 0.6667, 0.5, 0.1107], ["Si", 0.8333, 0.8333, 0.1107], ["Si", 0.6667, 1.0, 0.1107], ["Si", 0.8333, 0.3333, 0.1107], ["Si", 0.0, 0.6667, 0.1107], ["Si", 0.0, 0.1667, 0.1107], ["C", 0.1667, 0.6667, 0.1246], ["C", 0.3333, 0.0, 0.1246], ["C", 0.1667, 0.1667, 0.1246], ["C", 0.3333, 0.5, 0.1246], ["C", 0.5, 0.8333, 0.1246], ["C", 0.5, 0.3333, 0.1246], ["C", 0.6667, 0.6667, 0.1246], ["C", 0.8333, 0.0, 0.1246], ["C", 0.6667, 0.1667, 0.1246], ["C", 0.8333, 0.5, 0.1246], ["C", 0.0, 0.8333, 0.1246], ["C", 0.0, 0.3333, 0.1246], ["Si", 0.1667, 0.6667, 0.1661], ["Si", 0.3333, 0.0, 0.1661], ["Si", 0.1667, 0.1667, 0.1661], ["Si", 0.3333, 0.5, 0.1661], ["Si", 0.5, 0.8333, 0.1661], ["Si", 0.5, 0.3333, 0.1661], ["Si", 0.6667, 0.6667, 0.1661], ["Si", 0.8333, 0.0, 0.1661], ["Si", 0.6667, 0.1667, 0.1661], ["Si", 0.8333, 0.5, 0.1661], ["Si", 0.0, 0.8333, 0.1661], ["Si", 0.0, 0.3333, 0.1661], ["C", 1.0, 0.5, 0.1798], ["C", 0.1667, 0.8333, 0.1798], ["C", 0.0, 0.0, 0.1798], ["C", 0.1667, 0.3333, 0.1798], ["C", 0.3333, 0.6667, 0.1798], ["C", 0.3333, 0.1667, 0.1798], ["C", 0.5, 0.5, 0.1798], ["C", 0.6667, 0.8333, 0.1798], ["C", 0.5, 1.0, 0.1798], ["C", 0.6667, 0.3333, 0.1798], ["C", 0.8333, 0.6667, 0.1798], ["C", 0.8333, 0.1667, 0.1798], ["Si", 1.0, 0.5, 0.2214], ["Si", 0.1667, 0.8333, 0.2214], ["Si", 0.0, 0.0, 0.2214], ["Si", 0.1667, 0.3333, 0.2214], ["Si", 0.3333, 0.6667, 0.2214], ["Si", 0.3333, 0.1667, 0.2214], ["Si", 0.5, 0.5, 0.2214], ["Si", 0.6667, 0.8333, 0.2214], ["Si", 0.5, 1.0, 0.2214], ["Si", 0.6667, 0.3333, 0.2214], ["Si", 0.8333, 0.6667, 0.2214], ["Si", 0.8333, 0.1667, 0.2214], ["C", 0.1667, 0.6667, 0.2353], ["C", 0.3333, 0.0, 0.2353], ["C", 0.1667, 0.1667, 0.2353], ["C", 0.3333, 0.5, 0.2353], ["C", 0.5, 0.8333, 0.2353], ["C", 0.5, 0.3333, 0.2353], ["C", 0.6667, 0.6667, 0.2353], ["C", 0.8333, 0.0, 0.2353], ["C", 0.6667, 0.1667, 0.2353], ["C", 0.8333, 0.5, 0.2353], ["C", 0.0, 0.8333, 0.2353], ["C", 0.0, 0.3333, 0.2353], ["H", 0.1667, 0.6667, 0.2588], ["H", 0.3333, 0.0, 0.2588], ["H", 0.1667, 0.1667, 0.2588], ["H", 0.3333, 0.5, 0.2588], ["H", 0.5, 0.8333, 0.2588], ["H", 0.5, 0.3333, 0.2588], ["H", 0.6667, 0.6667, 0.2588], ["H", 0.8333, 0.0, 0.2588], ["H", 0.6667, 0.1667, 0.2588], ["H", 0.8333, 0.5, 0.2588], ["H", 0.0, 0.8333, 0.2588], ["H", 0.0, 0.3333, 0.2588], ["Lu", 0.6515, 0.6379, 0.721], ["O", 0.8003, 0.6392, 0.6386], ["O", 0.5267, 0.1617, 0.6997], ["O", 0.1791, 0.8327, 0.6397], ["O", 0.5762, 0.1012, 0.8892], ["Lu", 0.6067, 0.8571, 0.7756], ["Lu", 0.2602, 0.0057, 0.9342], ["O", 0.0231, 0.5202, 0.9669], ["O", 0.6659, 0.7759, 0.8117], ["O", 0.1528, 0.7502, 0.7657], ["O", 0.8217, 0.9124, 0.9248], ["O", 0.1406, 0.9913, 0.86], ["Si", 0.513, 0.2117, 0.8818], ["O", 0.6267, 0.5751, 0.9128], ["O", 0.261, 0.2839, 0.8666], ["O", 0.5887, 0.5803, 0.8555], ["Si", 0.3435, 0.4831, 0.7705], ["O", 0.346, 0.5111, 0.8051], ["O", 0.3028, 0.8962, 0.8978], ["O", 0.4811, 0.9153, 0.7456], ["O", 0.1742, 0.8126, 0.9654], ["O", 0.6261, 0.4948, 0.6861], ["O", 0.6582, 0.3559, 0.6385], ["Si", 0.2515, 0.1501, 0.8481], ["O", 0.7288, 0.2991, 0.7648], ["Lu", 0.3408, 0.5056, 0.6696], ["O", 0.4117, 0.7898, 0.8011], ["O", 0.2955, 0.4736, 0.9088], ["O", 0.8518, 0.1879, 0.9617], ["O", 0.6349, 0.9874, 0.6847], ["O", 0.1969, 0.488, 0.7598], ["Lu", 0.4779, 0.6434, 0.9309], ["Si", 0.6309, 0.3729, 0.7737], ["Lu", 0.1293, 0.6396, 0.6653], ["O", 0.9905, 0.9877, 0.6382], ["Lu", 0.4695, 0.0019, 0.8148], ["O", 0.9793, 0.8168, 0.7972], ["Si", 0.2043, 0.3938, 0.8783], ["O", 0.4618, 0.8773, 0.8538], ["O", 0.7382, 0.9209, 0.7369], ["Lu", 0.7886, 0.6823, 0.8211], ["O", 0.5156, 0.0321, 0.638], ["Lu", 0.667, 0.1039, 0.7271], ["O", 0.9349, 0.3554, 0.8068], ["O", 0.3497, 0.1835, 0.9649], ["Lu", 0.0515, 0.3692, 0.9324], ["O", 0.8467, 0.7163, 0.9628], ["O", 0.2234, 0.0513, 0.6962], ["Lu", 0.126, 0.8878, 0.7305], ["Lu", 0.7212, 0.2108, 0.664], ["Lu", 0.4687, 0.6784, 0.8364], ["O", 0.5034, 0.0053, 0.962], ["Lu", 0.0487, 0.318, 0.7218], ["O", 0.232, 0.5191, 0.854], ["Si", 0.3073, 0.1676, 0.7841], ["O", 0.6869, 0.0838, 0.7972], ["O", 0.2694, 0.9794, 0.8012], ["O", 0.7783, 0.8412, 0.6864], ["O", 0.224, 0.8017, 0.7016], ["O", 0.1671, 0.3377, 0.9648], ["Lu", 0.3544, 0.9975, 0.6702], ["O", 0.8474, 0.6511, 0.8695], ["Lu", 0.1449, 0.5299, 0.8106], ["Si", 0.1276, 0.814, 0.7976], ["Lu", 0.6895, 0.001, 0.9372], ["O", 0.5948, 0.4296, 0.7435], ["Si", 0.6355, 0.8449, 0.6736], ["O", 0.3092, 0.6646, 0.9643], ["O", 0.3204, 0.1536, 0.6403], ["O", 0.519, 0.8427, 0.9085], ["O", 0.9712, 0.483, 0.6384], ["O", 0.039, 0.3004, 0.8898], ["Si", 0.4584, 0.9215, 0.8871], ["O", 0.4901, 0.5063, 0.9655], ["O", 0.6775, 0.3496, 0.9641], ["O", 0.0401, 0.8572, 0.9183], ["O", 0.033, 0.9939, 0.964], ["O", 0.3278, 0.3251, 0.7652], ["O", 0.1262, 0.6151, 0.918], ["O", 0.5097, 0.4978, 0.6373], ["Si", 0.6785, 0.5531, 0.8804], ["O", 0.8448, 0.1626, 0.6374], ["Si", 0.1607, 0.6629, 0.951], ["O", 0.2727, 0.3309, 0.6992], ["Lu", 0.3036, 0.7099, 0.7348], ["O", 0.6409, 0.3798, 0.884], ["O", 0.8951, 0.2005, 0.7571], ["Si", 0.6549, 0.5006, 0.6517], ["O", 0.5117, 0.699, 0.6914], ["O", 0.3098, 0.6544, 0.6399], ["O", 0.4062, 0.1923, 0.9088], ["O", 0.6252, 0.8176, 0.9649], ["O", 0.1806, 0.3365, 0.6396], ["Lu", 0.3934, 0.246, 0.7196], ["Lu", 0.1332, 0.1427, 0.6667], ["O", 0.2353, 0.1873, 0.8141], ["Si", 0.8656, 0.935, 0.7157], ["O", 0.477, 0.6219, 0.7525], ["Lu", 0.084, 0.7849, 0.8753], ["O", 0.4208, 0.1631, 0.8512], ["O", 0.6387, 0.8216, 0.6387], ["O", 0.8532, 0.278, 0.7015], ["O", 0.8997, 0.8107, 0.7287], ["O", 0.1222, 0.715, 0.8265], ["O", 0.1874, 0.5327, 0.6982], ["Lu", 0.532, 0.3688, 0.9385], ["O", 0.2483, 0.082, 0.7532], ["Si", 0.823, 0.2387, 0.7842], ["Si", 0.9218, 0.862, 0.9404], ["O", 0.7006, 0.4924, 0.7984], ["O", 0.4838, 0.2243, 0.7871], ["O", 0.9931, 0.0942, 0.7079]]}, "structure_after_r2scan": {"lattice_angstrom": [[9.228, 5.328, 0.0], [-9.228, 5.328, 0.0], [0.0, 0.0, 45.487]], "sites_fractional": [["Si", 0.9933, 0.4923, 0.603], ["Si", 0.1684, 0.83, 0.6038], ["Si", 0.9951, 0.9929, 0.6032], ["Si", 0.167, 0.329, 0.6035], ["Si", 0.3279, 0.662, 0.6033], ["Si", 0.3293, 0.1601, 0.6034], ["Si", 0.4984, 0.4976, 0.5998], ["Si", 0.6619, 0.8311, 0.6031], ["Si", 0.5054, 0.004, 0.6023], ["Si", 0.6647, 0.3328, 0.6003], ["Si", 0.8298, 0.6621, 0.6023], ["Si", 0.8391, 0.1636, 0.6015], ["C", 0.1626, 0.6617, 0.5893], ["C", 0.3339, 0.9974, 0.5891], ["C", 0.1642, 0.1621, 0.5892], ["C", 0.3322, 0.4981, 0.589], ["C", 0.4961, 0.831, 0.5896], ["C", 0.4959, 0.3287, 0.5883], ["C", 0.6655, 0.6663, 0.5885], ["C", 0.8297, 0.9933, 0.5884], ["C", 0.6711, 0.1691, 0.5883], ["C", 0.831, 0.4979, 0.588], ["C", 0.9992, 0.8278, 0.5899], ["C", 0.0031, 0.3323, 0.5886], ["Si", 0.1658, 0.6658, 0.5476], ["Si", 0.333, 0.9993, 0.5476], ["Si", 0.166, 0.1658, 0.5477], ["Si", 0.3326, 0.4997, 0.5472], ["Si", 0.4989, 0.8328, 0.5476], ["Si", 0.4986, 0.3317, 0.5468], ["Si", 0.667, 0.6675, 0.547], ["Si", 0.8325, 0.9985, 0.5473], ["Si", 0.6677, 0.1675, 0.547], ["Si", 0.8334, 0.4998, 0.5468], ["Si", 0.9999, 0.832, 0.5478], ["Si", 0.0011, 0.3334, 0.5473], ["C", 0.1667, 0.5, 0.5334], ["C", 0.3333, 0.8333, 0.5334], ["C", 0.1667, 1.0, 0.5334], ["C", 0.3333, 0.3333, 0.5334], ["C", 0.5, 0.6667, 0.5334], ["C", 0.5, 0.1667, 0.5334], ["C", 0.6667, 0.5, 0.5334], ["C", 0.8333, 0.8333, 0.5334], ["C", 0.6667, 1.0, 0.5334], ["C", 0.8333, 0.3333, 0.5334], ["C", 0.0, 0.6667, 0.5334], ["C", 0.0, 0.1667, 0.5334], ["Si", 0.1667, 0.5, 0.4918], ["Si", 0.3333, 0.8333, 0.4918], ["Si", 0.1667, 1.0, 0.4918], ["Si", 0.3333, 0.3333, 0.4918], ["Si", 0.5, 0.6667, 0.4918], ["Si", 0.5, 0.1667, 0.4918], ["Si", 0.6667, 0.5, 0.4918], ["Si", 0.8333, 0.8333, 0.4918], ["Si", 0.6667, 1.0, 0.4918], ["Si", 0.8333, 0.3333, 0.4918], ["Si", 0.0, 0.6667, 0.4918], ["Si", 0.0, 0.1667, 0.4918], ["C", 0.1667, 0.6667, 0.4779], ["C", 0.3333, 0.0, 0.4779], ["C", 0.1667, 0.1667, 0.4779], ["C", 0.3333, 0.5, 0.4779], ["C", 0.5, 0.8333, 0.4779], ["C", 0.5, 0.3333, 0.4779], ["C", 0.6667, 0.6667, 0.4779], ["C", 0.8333, 0.0, 0.4779], ["C", 0.6667, 0.1667, 0.4779], ["C", 0.8333, 0.5, 0.4779], ["C", 0.0, 0.8333, 0.4779], ["C", 0.0, 0.3333, 0.4779], ["Si", 0.1667, 0.6667, 0.4364], ["Si", 0.3333, 0.0, 0.4364], ["Si", 0.1667, 0.1667, 0.4364], ["Si", 0.3333, 0.5, 0.4364], ["Si", 0.5, 0.8333, 0.4364], ["Si", 0.5, 0.3333, 0.4364], ["Si", 0.6667, 0.6667, 0.4364], ["Si", 0.8333, 0.0, 0.4364], ["Si", 0.6667, 0.1667, 0.4364], ["Si", 0.8333, 0.5, 0.4364], ["Si", 0.0, 0.8333, 0.4364], ["Si", 0.0, 0.3333, 0.4364], ["C", 1.0, 0.5, 0.4227], ["C", 0.1667, 0.8333, 0.4227], ["C", 0.0, 0.0, 0.4227], ["C", 0.1667, 0.3333, 0.4227], ["C", 0.3333, 0.6667, 0.4227], ["C", 0.3333, 0.1667, 0.4227], ["C", 0.5, 0.5, 0.4227], ["C", 0.6667, 0.8333, 0.4227], ["C", 0.5, 1.0, 0.4227], ["C", 0.6667, 0.3333, 0.4227], ["C", 0.8333, 0.6667, 0.4227], ["C", 0.8333, 0.1667, 0.4227], ["Si", 1.0, 0.5, 0.381], ["Si", 0.1667, 0.8333, 0.381], ["Si", 0.0, 0.0, 0.381], ["Si", 0.1667, 0.3333, 0.381], ["Si", 0.3333, 0.6667, 0.381], ["Si", 0.3333, 0.1667, 0.381], ["Si", 0.5, 0.5, 0.381], ["Si", 0.6667, 0.8333, 0.381], ["Si", 0.5, 1.0, 0.381], ["Si", 0.6667, 0.3333, 0.381], ["Si", 0.8333, 0.6667, 0.381], ["Si", 0.8333, 0.1667, 0.381], ["C", 0.1667, 0.6667, 0.3672], ["C", 0.3333, 0.0, 0.3672], ["C", 0.1667, 0.1667, 0.3672], ["C", 0.3333, 0.5, 0.3672], ["C", 0.5, 0.8333, 0.3672], ["C", 0.5, 0.3333, 0.3672], ["C", 0.6667, 0.6667, 0.3672], ["C", 0.8333, 0.0, 0.3672], ["C", 0.6667, 0.1667, 0.3672], ["C", 0.8333, 0.5, 0.3672], ["C", 0.0, 0.8333, 0.3672], ["C", 0.0, 0.3333, 0.3672], ["H", 0.1667, 0.6667, 0.3437], ["H", 0.3333, 0.0, 0.3437], ["H", 0.1667, 0.1667, 0.3437], ["H", 0.3333, 0.5, 0.3437], ["H", 0.5, 0.8333, 0.3437], ["H", 0.5, 0.3333, 0.3437], ["H", 0.6667, 0.6667, 0.3437], ["H", 0.8333, 0.0, 0.3437], ["H", 0.6667, 0.1667, 0.3437], ["H", 0.8333, 0.5, 0.3437], ["H", 0.0, 0.8333, 0.3437], ["H", 0.0, 0.3333, 0.3437], ["Si", 0.9997, 0.5013, 0.003], ["Si", 0.1676, 0.831, 0.0028], ["Si", 0.004, 0.0024, 0.9998], ["Si", 0.1691, 0.3367, 0.9996], ["Si", 0.3327, 0.6675, 0.0011], ["Si", 0.3345, 0.1718, 1.0], ["Si", 0.5029, 0.5062, 0.0005], ["Si", 0.6624, 0.8336, 0.0009], ["Si", 0.499, 0.0022, 0.9983], ["Si", 0.6669, 0.3362, 0.9981], ["Si", 0.8368, 0.6762, 0.9986], ["Si", 0.8371, 0.1715, 0.9987], ["C", 0.1671, 0.6665, 0.0159], ["C", 0.3339, 0.0024, 0.0131], ["C", 0.1673, 0.1693, 0.0135], ["C", 0.335, 0.5028, 0.0139], ["C", 0.4975, 0.8361, 0.014], ["C", 0.5013, 0.337, 0.0135], ["C", 0.6697, 0.6709, 0.0139], ["C", 0.8347, 0.0022, 0.0124], ["C", 0.6677, 0.1683, 0.0122], ["C", 0.8331, 0.505, 0.0126], ["C", 0.0029, 0.836, 0.0141], ["C", 0.0005, 0.3346, 0.014], ["Si", 0.1669, 0.6665, 0.0565], ["Si", 0.3338, 0.0007, 0.0552], ["Si", 0.1667, 0.1671, 0.0551], ["Si", 0.3335, 0.5003, 0.0554], ["Si", 0.4992, 0.8339, 0.0554], ["Si", 0.5002, 0.3339, 0.055], ["Si", 0.6674, 0.6672, 0.0553], ["Si", 0.8337, 0.0006, 0.0548], ["Si", 0.6668, 0.1667, 0.0545], ["Si", 0.8325, 0.501, 0.0549], ["Si", 0.0001, 0.8335, 0.0556], ["Si", 0.9997, 0.3328, 0.0555], ["C", 0.1667, 0.5, 0.0691], ["C", 0.3333, 0.8333, 0.0691], ["C", 0.1667, 1.0, 0.0691], ["C", 0.3333, 0.3333, 0.0691], ["C", 0.5, 0.6667, 0.0691], ["C", 0.5, 0.1667, 0.0691], ["C", 0.6667, 0.5, 0.0691], ["C", 0.8333, 0.8333, 0.0691], ["C", 0.6667, 1.0, 0.0691], ["C", 0.8333, 0.3333, 0.0691], ["C", 0.0, 0.6667, 0.0691], ["C", 0.0, 0.1667, 0.0691], ["Si", 0.1667, 0.5, 0.1107], ["Si", 0.3333, 0.8333, 0.1107], ["Si", 0.1667, 1.0, 0.1107], ["Si", 0.3333, 0.3333, 0.1107], ["Si", 0.5, 0.6667, 0.1107], ["Si", 0.5, 0.1667, 0.1107], ["Si", 0.6667, 0.5, 0.1107], ["Si", 0.8333, 0.8333, 0.1107], ["Si", 0.6667, 1.0, 0.1107], ["Si", 0.8333, 0.3333, 0.1107], ["Si", 0.0, 0.6667, 0.1107], ["Si", 0.0, 0.1667, 0.1107], ["C", 0.1667, 0.6667, 0.1246], ["C", 0.3333, 0.0, 0.1246], ["C", 0.1667, 0.1667, 0.1246], ["C", 0.3333, 0.5, 0.1246], ["C", 0.5, 0.8333, 0.1246], ["C", 0.5, 0.3333, 0.1246], ["C", 0.6667, 0.6667, 0.1246], ["C", 0.8333, 0.0, 0.1246], ["C", 0.6667, 0.1667, 0.1246], ["C", 0.8333, 0.5, 0.1246], ["C", 0.0, 0.8333, 0.1246], ["C", 0.0, 0.3333, 0.1246], ["Si", 0.1667, 0.6667, 0.1661], ["Si", 0.3333, 0.0, 0.1661], ["Si", 0.1667, 0.1667, 0.1661], ["Si", 0.3333, 0.5, 0.1661], ["Si", 0.5, 0.8333, 0.1661], ["Si", 0.5, 0.3333, 0.1661], ["Si", 0.6667, 0.6667, 0.1661], ["Si", 0.8333, 0.0, 0.1661], ["Si", 0.6667, 0.1667, 0.1661], ["Si", 0.8333, 0.5, 0.1661], ["Si", 0.0, 0.8333, 0.1661], ["Si", 0.0, 0.3333, 0.1661], ["C", 1.0, 0.5, 0.1798], ["C", 0.1667, 0.8333, 0.1798], ["C", 0.0, 0.0, 0.1798], ["C", 0.1667, 0.3333, 0.1798], ["C", 0.3333, 0.6667, 0.1798], ["C", 0.3333, 0.1667, 0.1798], ["C", 0.5, 0.5, 0.1798], ["C", 0.6667, 0.8333, 0.1798], ["C", 0.5, 1.0, 0.1798], ["C", 0.6667, 0.3333, 0.1798], ["C", 0.8333, 0.6667, 0.1798], ["C", 0.8333, 0.1667, 0.1798], ["Si", 1.0, 0.5, 0.2214], ["Si", 0.1667, 0.8333, 0.2214], ["Si", 0.0, 0.0, 0.2214], ["Si", 0.1667, 0.3333, 0.2214], ["Si", 0.3333, 0.6667, 0.2214], ["Si", 0.3333, 0.1667, 0.2214], ["Si", 0.5, 0.5, 0.2214], ["Si", 0.6667, 0.8333, 0.2214], ["Si", 0.5, 1.0, 0.2214], ["Si", 0.6667, 0.3333, 0.2214], ["Si", 0.8333, 0.6667, 0.2214], ["Si", 0.8333, 0.1667, 0.2214], ["C", 0.1667, 0.6667, 0.2353], ["C", 0.3333, 0.0, 0.2353], ["C", 0.1667, 0.1667, 0.2353], ["C", 0.3333, 0.5, 0.2353], ["C", 0.5, 0.8333, 0.2353], ["C", 0.5, 0.3333, 0.2353], ["C", 0.6667, 0.6667, 0.2353], ["C", 0.8333, 0.0, 0.2353], ["C", 0.6667, 0.1667, 0.2353], ["C", 0.8333, 0.5, 0.2353], ["C", 0.0, 0.8333, 0.2353], ["C", 0.0, 0.3333, 0.2353], ["H", 0.1667, 0.6667, 0.2588], ["H", 0.3333, 0.0, 0.2588], ["H", 0.1667, 0.1667, 0.2588], ["H", 0.3333, 0.5, 0.2588], ["H", 0.5, 0.8333, 0.2588], ["H", 0.5, 0.3333, 0.2588], ["H", 0.6667, 0.6667, 0.2588], ["H", 0.8333, 0.0, 0.2588], ["H", 0.6667, 0.1667, 0.2588], ["H", 0.8333, 0.5, 0.2588], ["H", 0.0, 0.8333, 0.2588], ["H", 0.0, 0.3333, 0.2588], ["Lu", 0.6642, 0.6184, 0.7226], ["O", 0.7983, 0.6331, 0.6386], ["O", 0.5425, 0.1615, 0.6984], ["O", 0.1851, 0.8276, 0.6399], ["O", 0.599, 0.0757, 0.8899], ["Lu", 0.6914, 0.8986, 0.7769], ["Lu", 0.2936, 0.9963, 0.9356], ["O", 0.0205, 0.515, 0.9665], ["O", 0.7222, 0.7775, 0.8104], ["O", 0.2086, 0.7417, 0.7623], ["O", 0.8089, 0.8706, 0.9219], ["O", 0.1529, 0.9581, 0.8578], ["Si", 0.5383, 0.1886, 0.8807], ["O", 0.6898, 0.5453, 0.9118], ["O", 0.2843, 0.2516, 0.8673], ["O", 0.6366, 0.5788, 0.8555], ["Si", 0.3559, 0.4539, 0.769], ["O", 0.3824, 0.5012, 0.803], ["O", 0.3259, 0.8826, 0.8986], ["O", 0.5455, 0.9105, 0.7445], ["O", 0.1712, 0.8054, 0.9656], ["O", 0.6163, 0.4794, 0.6855], ["O", 0.6594, 0.3505, 0.6381], ["Si", 0.2704, 0.1188, 0.8477], ["O", 0.7602, 0.294, 0.766], ["Lu", 0.3466, 0.4972, 0.6698], ["O", 0.4812, 0.7961, 0.7994], ["O", 0.4055, 0.4682, 0.906], ["O", 0.8475, 0.1788, 0.9617], ["O", 0.6645, 0.9937, 0.6853], ["O", 0.203, 0.4492, 0.7611], ["Lu", 0.5887, 0.6694, 0.9273], ["Si", 0.6558, 0.3617, 0.7749], ["Lu", 0.138, 0.6343, 0.6662], ["O", 0.9909, 0.9833, 0.6382], ["Lu", 0.4963, 0.9826, 0.8164], ["O", 0.0191, 0.7918, 0.7899], ["Si", 0.2746, 0.3906, 0.8815], ["O", 0.4782, 0.8475, 0.8542], ["O", 0.7813, 0.8423, 0.741], ["Lu", 0.8416, 0.6802, 0.8193], ["O", 0.5313, 0.0326, 0.6375], ["Lu", 0.6807, 0.1156, 0.7258], ["O", 0.9704, 0.3392, 0.8062], ["O", 0.3398, 0.1739, 0.9639], ["Lu", 0.0355, 0.3534, 0.9345], ["O", 0.8511, 0.7112, 0.9625], ["O", 0.2398, 0.0463, 0.6958], ["Lu", 0.1647, 0.8729, 0.7289], ["Lu", 0.7391, 0.2156, 0.6636], ["Lu", 0.5168, 0.6708, 0.833], ["O", 0.4933, 0.9988, 0.9616], ["Lu", 0.0649, 0.3041, 0.7219], ["O", 0.2876, 0.5043, 0.8555], ["Si", 0.3362, 0.1433, 0.7841], ["O", 0.7177, 0.0885, 0.804], ["O", 0.3017, 0.9617, 0.7996], ["O", 0.7775, 0.819, 0.6858], ["O", 0.2759, 0.8069, 0.6995], ["O", 0.1686, 0.3404, 0.9643], ["Lu", 0.3677, 0.9948, 0.6682], ["O", 0.8869, 0.6191, 0.8663], ["Lu", 0.1791, 0.5034, 0.8129], ["Si", 0.169, 0.7926, 0.7937], ["Lu", 0.6763, 0.9994, 0.9381], ["O", 0.6187, 0.4123, 0.744], ["Si", 0.6447, 0.8418, 0.6742], ["O", 0.3083, 0.6639, 0.9646], ["O", 0.325, 0.1492, 0.6396], ["O", 0.5334, 0.8218, 0.9095], ["O", 0.9751, 0.4822, 0.6387], ["O", 0.1168, 0.3216, 0.8971], ["Si", 0.4744, 0.8953, 0.8869], ["O", 0.5107, 0.5202, 0.9648], ["O", 0.6626, 0.3388, 0.9628], ["O", 0.0598, 0.8625, 0.9194], ["O", 0.0152, 0.9929, 0.9636], ["O", 0.3456, 0.2978, 0.7653], ["O", 0.1259, 0.6127, 0.9178], ["O", 0.5106, 0.4941, 0.6368], ["Si", 0.7177, 0.5251, 0.8775], ["O", 0.8534, 0.163, 0.6364], ["Si", 0.1622, 0.6563, 0.9513], ["O", 0.2713, 0.3173, 0.6995], ["Lu", 0.3605, 0.708, 0.7317], ["O", 0.6696, 0.35, 0.8752], ["O", 0.8807, 0.1479, 0.7586], ["Si", 0.6535, 0.4937, 0.6513], ["O", 0.5099, 0.7022, 0.6916], ["O", 0.3105, 0.6433, 0.6397], ["O", 0.4392, 0.1775, 0.9083], ["O", 0.6414, 0.8286, 0.9655], ["O", 0.1858, 0.3301, 0.6396], ["Lu", 0.4057, 0.2401, 0.7186], ["Lu", 0.141, 0.1329, 0.6663], ["O", 0.2584, 0.1604, 0.8138], ["Si", 0.8914, 0.8991, 0.7128], ["O", 0.4746, 0.5782, 0.747], ["Lu", 0.103, 0.7652, 0.8801], ["O", 0.4351, 0.1233, 0.8516], ["O", 0.6409, 0.8189, 0.639], ["O", 0.8729, 0.2775, 0.7022], ["O", 0.9519, 0.7855, 0.7153], ["O", 0.1617, 0.6933, 0.8222], ["O", 0.1938, 0.5208, 0.6986], ["Lu", 0.5098, 0.3582, 0.937], ["O", 0.292, 0.066, 0.752], ["Si", 0.8445, 0.2254, 0.7857], ["Si", 0.9309, 0.8568, 0.9402], ["O", 0.7291, 0.4858, 0.7985], ["O", 0.5141, 0.2127, 0.7887], ["O", 0.9954, 0.0697, 0.7078]]}, "definitions": "The barrier for holes is the channel's valence edge less the insulator's, and that for electrons is the insulator's conduction edge less the channel's. By our own rule, the glass's valence edge passes over one filled level for every 20 anions, which in oxides usually puts it 0.2 to 0.7 eV under the highest, and with nitrogen can put it further. Its conduction edge passes over up to as many empty levels that are spread over fewer than ten atoms.", "run_times": ["r²SCAN and HSE06 on the channel's crystal (8 atoms): 8 s on 16 vCPUs (Intel Xeon).", "melt, quench and vibrations of the glass with PET-MAD, 6 runs (108 atoms): 1,813 to 1,977 s each on 4 vCPUs (AMD EPYC, Intel Xeon).", "r²SCAN relaxation of the glass in the DFT code, 6 runs (108 atoms): 291 to 791 s each on 16 vCPUs (AMD EPYC).", "levels of the glass in the DFT code, once with HSE06 and twice with dielectric-dependent PBE0, 6 runs (108 atoms): 370 to 721 s each on 16 vCPUs (AMD EPYC, Intel Xeon).", "melt and quench of the insulator on the channel with PET-MAD, 10 runs (280 atoms): 692 to 1,632 s each on 16 vCPUs (AMD EPYC, Intel Xeon).", "r²SCAN relaxation of the stack in the DFT code, 10 runs (376 atoms): 277 to 539 s each on 16 vCPUs (AMD EPYC, Intel Xeon)."]}